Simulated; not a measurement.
{"title": "H₂O replacing H on (*C)₃SiH, on 4H-SiC(0001), with one H on each top Si atom", "sort": "exchange of an end group", "process": "chemical etching, by neutral molecules or atoms in a vacuum, with no ions, light or solvent", "equation": "(*C)₃SiH + H₂O(g) → (*C)₃Si(OH) + H₂(g)", "notation": "A star marks an atom that is bound to the rest of the solid, a dot a dangling bond, and (g) one molecule or atom in the gas.", "surface": "4H-SiC(0001), with one H on each top Si atom.", "molecules": ["H₂O, water"], "series": [{"series": "A molecule breaks one of a surface atom's bonds (the proton's relay: none; the surface: 4H-SiC(0001), with one H on each top Si atom; the site: 1; the bond: to H; the atom's end groups: H; the atom's bonds to the solid: 3)", "what_changes": "the etchant", "here": "H₂O"}, {"series": "A molecule breaks one of a surface atom's bonds (the etchant: H₂O; the surface: 4H-SiC(0001), with one H on each top Si atom; the site: 1; the bond: to H; the atom's end groups: H; the atom's bonds to the solid: 3)", "what_changes": "the proton's relay", "here": "none"}, {"series": "A molecule breaks one of a surface atom's bonds (the etchant: H₂O; the proton's relay: none; the atom's end groups: H; the atom's bonds to the solid: 3; the kind of bond: an end group's)", "what_changes": "the surface and its site", "here": "4H-SiC(0001), with one H on each top Si atom; site 1; (*C)₃SiH; bond to H"}], "method": {"slab": "The slab was cut from the bulk crystal, with 4 bilayers and an H-capped back. The lowest bilayer and its H are held. For this record DFT relaxed all but the 36 held atoms of the slab's 120 (Si₄₈C₄₈H₂₄), in a periodic cell of 10.65 by 10.65 Å at 120° (0.98 nm²) that is 27.5 Å high. The cell's sides and the held atoms' places were set beforehand, with our DFT code, another plane-wave PAW code.", "dft": "Plane-wave PAW DFT in VASP 6.6.1, with a cutoff of 500 eV, the Γ point alone, Gaussian smearing of 0.01 eV and a dipole correction. Each gas is one molecule in a box, at the same cutoff. The PAW datasets are VASP's C_GW_new, H_GW, O_GW_new and Si, whose projectors are applied in real space on slabs. Structures were converged on r²SCAN+rVV10's own forces, to 0.03 eV/Å unless a doubt says otherwise, by our optimiser, in which a learned potential only chooses the next point. Each energy is then a single point from a fresh start, with its total moment held at a whole number. Where a closed shell on a slab had orbitals that polarise easily, or a narrow gap, a start with opposed moments was tried too, and a triplet if that won, if the gap was narrow or, in r²SCAN+rVV10, if one atom had filled and empty levels close together. A molecule with a small gap was tried at other total moments. Other methods began from r²SCAN+rVV10's moments, and on a slab kept an open shell's total. The lowest state is given, and that search can miss a lower one. The values in HSE06-D3(BJ), rev-vdW-DF2 and RPBE are such single points on r²SCAN+rVV10's structures, and not those methods' own minima or saddles. RPBE has no dispersion term, so can put a state that dispersion binds, as it does a large adsorbed molecule, far too high. Short launches in RPBE start each run, seed its spins, and print the charges of r²SCAN+rVV10's orbitals, which they then hold still. Their energies and forces, of which VASP can warn, aren't used. HSE06's exact exchange is on VASP's coarser grid (PRECFOCK = Fast), which by an estimate puts about 1% of such cases off by 0.02 to 0.05 eV, or over 10% of a small value.", "search": "Paths were searched with the potential PET-MAD (PET-MAD-S 1.6, learned from r²SCAN without spin), with D3(BJ) added. From 1 choice of reacting atoms it relaxed 112 poses with the bonds half made, tried to climb from 16 of them to saddles, and drove the bonds from 10 other starts, and found 25 paths, repeats included. 2 of the lowest paths were then tried in DFT. The record gives one that runs downhill from the gas if there is one, and otherwise the lowest, preferring those without side reactions. Each saddle has a negative curvature in DFT, and was followed down on both sides. A lower path, or another reaction altogether, may exist. Any barrier between the gas and the path's start wasn't searched for in DFT. Beside those counts, a second search from 37 new starts, with another learned potential, offered DFT one further path. The path that is given came from it. The lowest product was also sought by a second search, from new starts.", "clusters": "A value “on a cluster” is the slab's in HSE06-D3(BJ), plus the named method's less HSE06-D3(BJ)'s on C3H12OSi, which is cut from each structure around the reacting atoms, with H on its 9 cut bonds. A gas is its own cluster. Those runs are PySCF's, all-electron and scalar-relativistic (X2C), with density fitting and no counterpoise correction. The functionals are in x2c-TZVPPall with added diffuse functions, and the VV10 and rVV10 terms are evaluated on densities that were converged without them. CCSD(T) is on restricted Hartree–Fock orbitals in x2c-TZVPPall, with a frozen core, and without the empty natural orbitals that MP2 and HSE06 hardly fill. MP2 adds those orbitals and the step to x2c-QZVPPall with diffuse functions, without extrapolating. Whatever the cluster leaves out, such as most of a molecule's binding by dispersion, stays the hybrid's. As a test of the cut, the change from r²SCAN+rVV10 to HSE06-D3(BJ) in the barrier differs by 0.05 eV between cluster and slab, or 3% of that value. In six steps of deposition, ωB97M-V's values on a cluster lay a mean 0.07 eV (6%) from its values on the whole slab in our DFT code, mostly binding more, and 0.19 eV (25%) for one adsorption.", "zero_point_terms": "They are harmonic, from the vibrations of 8 atoms at and around the reacting bonds, with all the others held. DFT's are from central differences of 0.03 Å, which soften the turning of an X–H, so that a free H₂'s or HF's reads up to about 200i cm⁻¹. "}, "known_errors": ["Where 17 saddles from the same search were set against experiments, mostly for small molecules on silicon and metals, r²SCAN+rVV10's energy from the gas was off by 0.38 eV on average (70% of their mean size), and too low in 16. Against seven measured activation energies of eliminations from silanes, halodisilanes and germanes in the gas, r²SCAN+rVV10 with zero-point terms was off by 0.18 eV on average (8%), and missed our mark on the changes between like reactions (0.28 eV off, or about 100% of their mean size). On those molecules ωB97M-V (7%) and CCSD(T) (5%) met our marks. The highest step of one atom's removal didn't predict the measured activation energies of eight whole etches of Si and SiO₂, and missed our mark. Three of those, all by halogens or their atoms, had a stage for which no path to a stable product was found, and the other five were off by 0.8 eV on average (about 80%). These checks, and any counts of repeated searches, are from calculations in our DFT code, another code. The quickest 26 of 28 steps that were searched afresh in both codes had the same sort of outcome, though in one a search found only a part of the path. Their r²SCAN+rVV10 barriers and other energies differed by a mean 0.018 eV (under 2%), and by at most 0.05 eV but for two reaction energies (0.13 and 0.28 eV), whose searches probably found different products. The other 2 weren't compared.", "In a random 44 steps with a whole barrier, a harder search from another seed moved that by a mean 0.04 eV (3%), and lowered no highest saddle by over 0.05 eV, but in two it found only a barrier 0.3 or 0.5 eV (5 or 48%) higher. Of eight with a partial or stray path, it lowered one by 1.05 eV (75% of those barriers' mean). Of 11 with no barrier, it gave a saddle in one. ", "Energies are electronic ones, extrapolated to no smearing, with no zero-point, thermal or entropy terms and no spin–orbit coupling. They hold for this slab and coverage, and the slab's size wasn't varied for this case."], "reacting_bonds": {"mechanism_searched": "The reacting Si atom gains OH, and the H atom from which it parts gains H.", "site_and_mechanism": "directly", "bonds_to_form": ["Si85–O121", "H109–H122"], "bonds_to_break": ["O121–H122", "Si85–H109"]}, "outcome": "One saddle was found on the path.", "values": [{"quantity": "barrier", "definition": "The energy of the saddle less that of the path's start.", "eV": {"r²SCAN+rVV10": 1.62, "CCSD(T) on a cluster": 1.82, "HSE06-D3(BJ)": 1.66, "rev-vdW-DF2": 1.6, "RPBE": 2.0, "ωB97M-V on a cluster": 1.71}, "agreement": "The slab's 3 methods with dispersion span 0.06 eV, or 4% of r²SCAN+rVV10's value.", "zero_point_term_to_add_eV": {"r²SCAN+rVV10": -0.05}}, {"quantity": "saddle's energy from the gas", "definition": "The energy of the saddle less that of the reactants apart. It's negative where the saddle lies below the gas's level.", "eV": {"r²SCAN+rVV10": 1.51, "CCSD(T) on a cluster": 1.72, "HSE06-D3(BJ)": 1.54, "rev-vdW-DF2": 1.5, "RPBE": 2.02, "ωB97M-V on a cluster": 1.6}, "agreement": "The slab's 3 methods with dispersion agree on the sign, and span 0.04 eV, or 3% of r²SCAN+rVV10's value. RPBE, without dispersion, has the same sign as r²SCAN+rVV10.", "zero_point_term_to_add_eV": {"r²SCAN+rVV10": -0.03}}, {"quantity": "reverse barrier", "definition": "The energy of the saddle less that of the path's end.", "eV": {"r²SCAN+rVV10": 2.52, "CCSD(T) on a cluster": 2.67, "HSE06-D3(BJ)": 2.41, "rev-vdW-DF2": 2.43, "RPBE": 2.63, "ωB97M-V on a cluster": 2.55}, "agreement": "The slab's 3 methods with dispersion span 0.11 eV, or 4% of r²SCAN+rVV10's value.", "zero_point_term_to_add_eV": {"r²SCAN+rVV10": 0.09}}, {"quantity": "adsorption energy", "definition": "The energy of the path's start less that of the reactants apart. It's negative where the gas binds, before it reacts. Only places near the reacting sites were searched.", "eV": {"r²SCAN+rVV10": -0.1, "CCSD(T) on a cluster": -0.1, "HSE06-D3(BJ)": -0.12, "rev-vdW-DF2": -0.1, "RPBE": 0.02, "ωB97M-V on a cluster": -0.11}, "agreement": "The slab's 3 methods with dispersion agree on the sign, and span 0.02 eV.", "zero_point_term_to_add_eV": {"r²SCAN+rVV10": 0.01}}, {"quantity": "reaction energy", "definition": "The energy of the products apart less that of the reactants apart. It's negative where the step releases energy. The surface after was relaxed from this path's end, and may not be in its lowest form.", "eV": {"r²SCAN+rVV10": -0.97, "CCSD(T) on a cluster": -0.9, "HSE06-D3(BJ)": -0.81, "rev-vdW-DF2": -0.88, "RPBE": -0.61, "ωB97M-V on a cluster": -0.9}, "agreement": "The slab's 3 methods with dispersion agree on the sign, and span 0.16 eV, or 16% of r²SCAN+rVV10's value. RPBE, without dispersion, has the same sign as r²SCAN+rVV10.", "zero_point_term_to_add_eV": {"r²SCAN+rVV10": -0.16}}, {"quantity": "reaction energy before anything leaves", "definition": "The energy of the path's end less that of the reactants apart.", "eV": {"r²SCAN+rVV10": -1.01, "CCSD(T) on a cluster": -0.95, "HSE06-D3(BJ)": -0.87, "rev-vdW-DF2": -0.93, "RPBE": -0.61, "ωB97M-V on a cluster": -0.95}, "agreement": "The slab's 3 methods with dispersion agree on the sign, and span 0.14 eV, or 14% of r²SCAN+rVV10's value. RPBE, without dispersion, has the same sign as r²SCAN+rVV10.", "zero_point_term_to_add_eV": {"r²SCAN+rVV10": -0.12}}, {"quantity": "desorption energy of what leaves", "definition": "The energy of the products apart less that of the path's end. It includes the surface's relaxation afterwards, and no barrier to it was searched for.", "eV": {"r²SCAN+rVV10": 0.04, "CCSD(T) on a cluster": 0.06, "HSE06-D3(BJ)": 0.07, "rev-vdW-DF2": 0.05, "RPBE": 0.0, "ωB97M-V on a cluster": 0.06}, "agreement": "The slab's 3 methods with dispersion agree on the sign, and span 0.03 eV.", "zero_point_term_to_add_eV": {"r²SCAN+rVV10": -0.03}}], "rate_constants": {"about": "log₁₀ of rates in s⁻¹ over one saddle at one site, by harmonic transition-state theory. Each takes its method's energies, and r²SCAN+rVV10's quantum vibrations of the atoms that the zero-point terms cover, with those under 50 cm⁻¹ raised to that. The spread is that of the methods with dispersion. It isn't the whole error, since tunnelling, other paths, anharmonic motion and the other atoms' entropy are left out. None is given where a barrier is too low for the theory, or from a molecule that the method binds by under 3kT. They haven't been checked against measurements, and aren't rates of growth or etching.", "tables": [{"of": "From the gas over the saddle. It's for a free site and an ideal gas at 1 Torr, and holds while adsorbed molecules mostly desorb again. None is given where they would mostly fill the site.", "rates": [{"celsius": 25, "log10_per_second": {"r²SCAN+rVV10": -22.6, "CCSD(T) on a cluster": -26.0, "HSE06-D3(BJ)": -23.0, "rev-vdW-DF2": -22.3, "RPBE": -31.2, "ωB97M-V on a cluster": -24.0}, "spread_in_decades": 3.7}, {"celsius": 250, "log10_per_second": {"r²SCAN+rVV10": -12.0, "CCSD(T) on a cluster": -13.9, "HSE06-D3(BJ)": -12.2, "rev-vdW-DF2": -11.8, "RPBE": -16.9, "ωB97M-V on a cluster": -12.8}, "spread_in_decades": 2.1}, {"celsius": 600, "log10_per_second": {"r²SCAN+rVV10": -6.2, "CCSD(T) on a cluster": -7.4, "HSE06-D3(BJ)": -6.3, "rev-vdW-DF2": -6.1, "RPBE": -9.1, "ωB97M-V on a cluster": -6.7}, "spread_in_decades": 1.3}]}, {"of": "From the path's start over the saddle. The molecule can desorb instead, so this doesn't rank gases by how readily they react.", "rates": [{"celsius": 25, "log10_per_second": {"r²SCAN+rVV10": -16.5, "CCSD(T) on a cluster": -20.0, "HSE06-D3(BJ)": -17.2, "rev-vdW-DF2": -16.2, "RPBE": null, "ωB97M-V on a cluster": -18.0}, "spread_in_decades": 3.8}]}]}, "notes": ["A separate search over sites and conformers found no product of this equation alone that lies more than 0.05 eV below this path's."], "states": {"about": "All of these are r²SCAN+rVV10's, unless a key names another method. An atom's number is its place in the cell, and a bonded neighbour is any atom within about 1.3 times the sum of the covalent radii, which at a saddle can be a mere contact. Energies count from the surface before the step, with any arriving gas far away. An imaginary wavenumber is from DFT's curvature along a direction that the optimiser's model gave, so its size is roughly a lower limit. Stiff vibrations are the harmonic ones above 1300 cm⁻¹, of the atoms around the reacting bonds alone. A slab's gap and edges are those of the whole thin slab at its k-points, surface states and underside included, so they aren't the material's own. Where a molecule has no bound empty level, its LUMO is a state of its box. The dipole is the whole cell's, and is positive where its positive end is on top. Bader's charges are from VASP's smooth valence density, in basins that critic2 found, and in tests lay up to 0.23 e from those of our DFT code (about 6% of Si's, and 10% of H's). ", "in_order": [{"state": "the surface before the step", "is": "a minimum", "lengths_Å": {"Si85–H109": 1.49}, "stiff_vibrations_per_cm": [2177], "bonded_neighbours_Å": {"Si85": "H109 1.49, C82 1.88, C83 1.88, C73 1.88", "H109": "Si85 1.49"}, "bader_charges_e": {"Si85": 2.73, "H109": -0.65}, "gap_eV": {"r²SCAN+rVV10": 2.84, "HSE06-D3(BJ)": 3.44}, "band_edges_from_the_vacuum_eV": {"r²SCAN+rVV10": {"highest_filled": -6.13, "lowest_empty": -3.29}, "HSE06-D3(BJ)": {"highest_filled": -6.51, "lowest_empty": -3.07}}, "dipole_e_Å": -1.04}, {"state": "the arriving gas", "is": "a molecule of H₂O", "lengths_Å": {"O121–H122": 0.96}, "stiff_vibrations_per_cm": [1629, 3778, 3882], "bonded_neighbours_Å": {"O121": "H122 0.96, H123 0.96", "H122": "O121 0.96"}, "bader_charges_e": {"O121": -1.25, "H122": 0.62}, "homo_lumo_gap_eV": {"r²SCAN+rVV10": 7.19, "HSE06-D3(BJ)": 7.95}}, {"state": "the path's start", "is": "a minimum", "energy_eV": -0.1, "lengths_Å": {"Si85–O121": 4.3, "H109–H122": 3.5, "O121–H122": 0.96, "Si85–H109": 1.49}, "stiff_vibrations_per_cm": [1626, 2185, 3745, 3854], "bonded_neighbours_Å": {"Si85": "H109 1.49, C82 1.88, C73 1.88, C83 1.88", "H109": "Si85 1.49", "O121": "H122 0.96, H123 0.96", "H122": "O121 0.96"}, "bader_charges_e": {"Si85": 2.72, "H109": -0.65, "O121": -1.24, "H122": 0.62, "sum over the atoms from the gas": -0.01}, "gap_eV": {"r²SCAN+rVV10": 2.84, "HSE06-D3(BJ)": 3.44}, "dipole_e_Å": -1.01}, {"state": "the saddle", "is": "a saddle", "energy_eV": 1.51, "lengths_Å": {"Si85–O121": 1.87, "H109–H122": 1.18, "O121–H122": 1.09, "Si85–H109": 1.8}, "angles_deg": {"H122–O121–Si85": 80, "H109–Si85–O121": 68, "O121–H122–H109": 129, "Si85–H109–H122": 81}, "imaginary_wavenumber_per_cm": 1007, "stiff_vibrations_per_cm": [1603, 2221, 3549], "bonded_neighbours_Å": {"Si85": "H109 1.80, O121 1.87, C82 1.88, C73 1.88, C83 1.94", "H109": "Si85 1.80", "O121": "H123 0.98, H122 1.09, Si85 1.87", "H122": "O121 1.09"}, "bader_charges_e": {"Si85": 2.8, "H109": -0.57, "O121": -1.38, "H122": 0.56}, "gap_eV": {"r²SCAN+rVV10": 2.81, "HSE06-D3(BJ)": 3.41}, "dipole_e_Å": -0.82}, {"state": "the path's end", "is": "a minimum", "energy_eV": -1.01, "lengths_Å": {"Si85–O121": 1.65, "H109–H122": 0.75, "O121–H122": 2.71, "Si85–H109": 4.84}, "stiff_vibrations_per_cm": [3818, 4350], "bonded_neighbours_Å": {"Si85": "O121 1.65, C82 1.87, C73 1.88, C83 1.88", "H109": "H122 0.75", "O121": "H123 0.96, Si85 1.65", "H122": "H109 0.75"}, "bader_charges_e": {"Si85": 2.9, "H109": -0.04, "O121": -1.46, "H122": 0.04}, "gap_eV": {"r²SCAN+rVV10": 2.82, "HSE06-D3(BJ)": 3.42}, "dipole_e_Å": -0.99}, {"state": "the surface after the step", "is": "a minimum", "lengths_Å": {"Si85–O121": 1.65}, "stiff_vibrations_per_cm": [3821], "bonded_neighbours_Å": {"Si85": "O121 1.65, C82 1.87, C73 1.88, C83 1.88", "O121": "H123 0.96, Si85 1.65"}, "bader_charges_e": {"Si85": 2.9, "O121": -1.46}, "gap_eV": {"r²SCAN+rVV10": 2.82, "HSE06-D3(BJ)": 3.42}, "band_edges_from_the_vacuum_eV": {"r²SCAN+rVV10": {"highest_filled": -6.02, "lowest_empty": -3.2}, "HSE06-D3(BJ)": {"highest_filled": -6.41, "lowest_empty": -3.0}}, "dipole_e_Å": -0.98}, {"state": "the leaving gas", "is": "a molecule of H₂", "lengths_Å": {"H109–H122": 0.74}, "stiff_vibrations_per_cm": [4376], "bonded_neighbours_Å": {"H109": "H122 0.74", "H122": "H109 0.74"}, "bader_charges_e": {"H109": -0.03, "H122": 0.03}, "homo_lumo_gap_eV": {"r²SCAN+rVV10": 10.86, "HSE06-D3(BJ)": 11.46}}]}, "structures": {"about": "Positions in Å of the reacting groups and the atoms that hold them, with the vacuum along +z. The minima and saddles are r²SCAN+rVV10's. The slab is periodic in its plane, so two bonded atoms may be printed a cell apart.", "the path's start": "C73 -0.89 4.61 14.65; C82 -3.55 3.08 14.65; C83 -3.55 6.15 14.65; Si85 -2.66 4.61 15.27; H109 -2.66 4.61 16.76; O121 -3.90 6.23 19.06; H122 -3.30 6.20 19.81; H123 -3.42 6.71 18.38", "the saddle": "C73 -0.87 4.62 14.66; C82 -3.57 3.06 14.67; C83 -3.53 6.11 14.67; Si85 -2.62 4.54 15.34; H109 -1.93 3.39 16.54; O121 -2.97 5.06 17.10; H122 -2.29 4.23 17.28; H123 -2.76 5.98 17.38", "the path's end": "C73 -0.89 4.61 14.65; C82 -3.55 3.08 14.66; C83 -3.55 6.15 14.65; Si85 -2.67 4.61 15.26; H109 -1.59 2.82 19.63; O121 -2.72 4.50 16.91; H122 -1.92 2.95 18.98; H123 -2.30 5.18 17.44"}, "notes_on_the_results": {"doubts": ["It ends on a hexagonally stacked bilayer, which is one of this polytype's two sorts of terrace."]}, "run_times": ["search for the step's paths with the learned potential PET-MAD and D3(BJ) (123 atoms): 2,655 s on 16 vCPUs (AMD EPYC).", "starts for a second search with the learned potential PET-MAD and D3(BJ) (123 atoms): 278 s on 8 vCPUs (Intel Xeon).", "searches for saddles and their ends with a learned potential, and not DFT (123 atoms): 46 s on one shared H100.", "single points on a second search's paths with the learned potential PET-MAD and D3(BJ) (123 atoms): 39 s on 4 vCPUs (AMD EPYC).", "search for the lowest product with the learned potential PET-MAD and D3(BJ) (123 atoms): 389 s on 16 vCPUs (Intel Xeon).", "first guesses at the step's saddles with the learned potential PET-MAD and D3(BJ) (123 atoms): 375 s on 16 vCPUs (AMD EPYC).", "relaxations with a learned potential, and not DFT (121 atoms): 21 s on one shared H100.", "checks of the proposed structures with the learned potential PET-MAD and D3(BJ) (123 atoms): 27 s on 8 vCPUs (AMD EPYC).", "single points of a molecule or a capped cluster in HSE06-D3(BJ), ωB97M-V, r²SCAN+rVV10, in a triple-zeta basis, in PySCF, 7 runs (2 to 17 atoms): 7 to 149 s each on 8 vCPUs (AMD EPYC).", "CCSD(T) of a molecule or a capped cluster in a triple-zeta basis, with MP2 in a quadruple-zeta one, in PySCF, 7 runs (2 to 17 atoms): 5 to 147 s each on 8 vCPUs (AMD EPYC)."]}